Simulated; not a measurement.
{"formula": "FeNiRh4Ga2", "space_group": "P4/mmm", "property": "electric field gradients and quadrupole couplings", "method": {"name": "r²SCAN", "program": "our DFT code", "known_error": "In our tests on 74 crystals, none a known magnet or with a U, 83 quadrupole couplings lay typically 10% from the measured ones, but small ones can be far off, and in four salts with nearly degenerate d orbitals Fe's Mössbauer splittings were mostly 1.6 to 3 times too large."}, "notes": ["The gradients are for atoms at rest. Vzz is the tensor's principal value of largest size. A coupling is the size of eQVzz/h, for the isotope's tabulated quadrupole moment Q (Stone, IAEA, INDC(NDS)-0833, 2021). A site's number counts its element's sites in the structure's order.", "The gradient at Ni is less sure than the known error says. In our repeats of gradients over 0.3 × 10²¹ V/m² that passed our other checks, our DFT code's and VASP's sizes differed by over a quarter at 17 of 48 sites of Ni and 12 of 44 of Ir, against 4% of all others.", "The gradients are those of the magnetic state, whose order, uneven filling of the orbitals or slight distortion can give a site a gradient or an asymmetry that the structure's symmetry forbids. Where it makes a site's atoms differ, the largest is given. An NQR line leaves out the hyperfine field of that order, which would split it.", "The remaining notes are on the crystal's structure and ground state.", "r²SCAN can give a metal moments that are too large, or that the real one lacks, and can choose the wrong order."], "caution": "Some of these results are doubtful; see the notes after them.", "structure": {"cell": {"a": 4.205, "c": 5.963}, "sites": [["Fe", "1a", 0, 0, 0], ["Ni", "1d", 0.5, 0.5, 0.5], ["Rh", "4i", 0, 0.5, 0.2492], ["Ga", "1b", 0, 0, 0.5], ["Ga", "1c", 0.5, 0.5, 0]], "relaxed_in": "r²SCAN", "starting_structure": "a calculated one from the Open Quantum Materials Database"}, "values": {"sites": {"Fe": {"Vzz_1e21_V_per_m2": -0.46, "asymmetry": 0.0}, "Ni": {"Vzz_1e21_V_per_m2": -6.52, "asymmetry": 0.0, "isotope": "61Ni", "quadrupole_coupling_size_MHz": 25.6, "highest_NQR_line_MHz": 12.8}, "Rh": {"Vzz_1e21_V_per_m2": -1.34, "asymmetry": 0.21}, "Ga1": {"Vzz_1e21_V_per_m2": -0.2, "asymmetry": 0.0, "Vzz_axis": "along c", "isotope": "69Ga", "quadrupole_coupling_size_MHz": 0.836, "highest_NQR_line_MHz": 0.418}, "Ga2": {"Vzz_1e21_V_per_m2": 0.35, "asymmetry": 0.0, "Vzz_axis": "along c", "isotope": "69Ga", "quadrupole_coupling_size_MHz": 1.44, "highest_NQR_line_MHz": 0.72}}}, "ground_state": {"method": "r²SCAN", "program": "our DFT code", "energy_above_hull_meV_per_atom": 0, "magnetic_order": "ferromagnetic"}, "notes_on_the_results": {"notes": ["By Löwdin's projections, Ga1's p orbital along the axis of Vzz holds 0.82 electrons, and the two across it 0.82 each on average; Ga2's p orbital along the axis of Vzz holds 0.82 electrons, and the two across it 0.83 each on average. These counts move charge from anions to cations, so they compare only between sites with like neighbours, and to about 0.03 electron. In our tests an imbalance of under 0.2 electron followed the gradient poorly.", "At Fe, Ni and Rh, a coarser mesh of k-points may change the gradient by up to a quarter, or by 0.04 × 10²¹ V/m² where it is small."]}, "run_times": {"this_property": ["Our DFT code, r²SCAN single point with electric field gradients, 2 runs (8 atoms, spin-polarised): 50 s (1,694 k-points) and 54 s (3,600 k-points) on 16 vCPUs (AMD EPYC).", "Our DFT code, r²SCAN single point (8 atoms, 810 k-points, spin-polarised): 84 s on 4 vCPUs (AMD EPYC).", "Together these used 33 vCPU-minutes."]}}